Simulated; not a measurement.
{"formula": "CsV2O4(IO3)3", "space_group": "Ima2", "property": "effective masses", "method": {"name": "r²SCAN without spin–orbit coupling or phonons, as the bare bands' conductivity masses, averaged over each edge's carriers at 300 K", "program": "The DFT code and BoltzTraP2 26.3.1"}, "notes": ["A carrier's mass is the harmonic mean over directions.", "The distance to the next band is the least at one k-point, among the states within 0.1 eV of the edge.", "Coordinates of k are in the reciprocal axes of the conventional cell.", "The remaining notes are on the crystal's structure and ground state.", "The gap in r²SCAN is typically 20 to 30% too narrow, by our tests."], "caution": "Some of these results are doubtful; see the notes after them.", "structure": {"cell": {"a": 13.883, "b": 10.477, "c": 8.155}, "sites": [["Cs", "4b", 0.25, 0.1087, 0.0002], ["V", "8c", 0.129, 0.0169, 0.492], ["I", "4b", 0.25, 0.7312, 0.2198], ["I", "8c", 0.0075, 0.2446, 0.2661], ["O", "4a", 0, 0, 0.5299], ["O", "4b", 0.25, 0.5134, 0.9118], ["O", "4b", 0.25, 0.6719, 0.4256], ["O", "8c", 0.0198, 0.1661, 0.9524], ["O", "8c", 0.0979, 0.6454, 0.8081], ["O", "8c", 0.1041, 0.123, 0.3005], ["O", "8c", 0.1491, 0.6286, 0.1468], ["O", "8c", 0.1517, 0.1276, 0.6227]], "relaxed_in": "r²SCAN", "starting_structure": "a calculated one from the Materials Project"}, "values": {"electron_mass_mₑ": 7.3, "electron_masses_by_direction_mₑ": {"along a": 4.7, "along b": 8.0, "along c": 14}, "electron_density_of_states_mass_mₑ": 7.8, "effective_density_of_conduction_states_at_300_K_per_cm3": 5.5e+20, "conduction_bottom_at": "near k = (0.83, 0, 0)", "distance_to_the_next_conduction_band_eV": 0.0, "hole_mass_mₑ": 1.5, "hole_masses_by_direction_mₑ": {"along c": 0.54, "along a": 7.0, "along b": 14}, "hole_density_of_states_mass_mₑ": 3.8, "effective_density_of_valence_states_at_300_K_per_cm3": 1.8e+20, "valence_top_at": "near k = (0.83, 0, 0)", "distance_to_the_next_valence_band_eV": 0.0}, "ground_state": {"method": "r²SCAN", "program": "dft", "energy_above_hull_meV_per_atom": 0, "magnetic_order": "none"}, "notes_on_the_results": {"on_the_method": {"known_error": "We have no test on bands as narrow as its electrons', whose masses depend strongly on the functional, and whose real carriers often hop as small polarons, while in our tests the holes' masses of nine semiconductors were 13% off HSE06's."}}, "run_times": {"this_property": ["r²SCAN single point with band energies, 5 runs (38 atoms, 3×3×3 k-mesh): from 26 s (bands at 24 k-points) to 4.4 min (bands at 253 k-points) on 16 vCPUs, summing to 12 min.", "r²SCAN single point with band energies (38 atoms, 3×3×3 k-mesh, bands at 1 k-point): 56 s on 4 vCPUs (Intel Xeon).", "BoltzTraP2, band interpolation and Boltzmann transport (38 atoms, 5 bands, 389 irreducible k-points): 4 s on 4 vCPUs (AMD EPYC).", "Together these used 3.2 vCPU-hours."]}}